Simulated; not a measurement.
{"formula": "Au2O(TeO3)2", "space_group": "Pba2", "property": "Mössbauer parameters", "of": {"nucleus": "197Au"}, "method": {"name": "r²SCAN+rVV10", "program": "dft", "known_error": "Those of linear gold(I) were 11 to 38% too small, and those of square-planar gold(III) up to 1.9 mm/s off, most of all where the measured one is near zero."}, "notes": ["Spin–orbit coupling is left out, which can move the gradients at and beside Au and Te. In our tests it moved some heavy elements' by next to nothing, and Bi's in Bi₂Se₃ by over half.", "The remaining notes are on the crystal's structure and ground state.", "In our tests on compounds of Rh, Ir, Pd, Pt or Au with oxygen or a halogen, the gap in r²SCAN+rVV10 was typically 30 to 50% narrower than HSE06's, which may itself be too wide."], "structure": {"cell": {"a": 6.848, "b": 11.926, "c": 3.97}, "sites": [["Au", "4c", 0.1883, 0.0665, 0], ["Te", "4c", 0.1251, 0.3266, 0.3091], ["O", "2a", 0, 0, 0.681], ["O", "4c", 0.0356, 0.2099, 0.0133], ["O", "4c", 0.1375, 0.6279, 0.3749], ["O", "4c", 0.1616, 0.4253, 0.9423]], "relaxed_in": "r²SCAN+rVV10", "starting_structure": "a guess, made by putting other elements into another crystal's structure, and relaxing or resizing it with learned potentials"}, "values": {"sites": {"Au": {"isomer_shift_mm_per_s": null, "quadrupole_splitting_mm_per_s": -0.62, "Vzz_1e21_V_per_m2": -5.57, "asymmetry": 0.54, "Vzz_axis": "at 71° to its shortest bond (to O)"}}}, "ground_state": {"method": "r²SCAN+rVV10", "program": "dft", "energy_above_hull_meV_per_atom": 117, "magnetic_order": "none"}, "notes_on_the_results": {"notes": ["The parameters are for atoms at rest. Velocities are for the γ ray of 77.3 keV. The splitting has the sign of eQVzz, for the ground level's tabulated quadrupole moment Q of +547 mb (Stone, IAEA, INDC(NDS)-0833, 2021).", "At Au the isomer shift comes out as +0.51 mm/s.", "By Löwdin's projections in the DFT code, Au's d orbitals hold 8.99 electrons, and dxy + dx²−y² − (dxz + dyz)/2 − dz² is +0.33, with z along the axis of Vzz. These counts move charge from anions to cations, so they compare only between sites with like neighbours, and to about 0.03 electron. A positive imbalance makes Vzz more positive, but uneven p orbitals, which aren't counted, often outweigh it.", "The isomer shift is against a source in Pt, from the density at the nucleus by a straight line that is fitted to the measured shifts of 12 sites. It misses those by nearly a fifth of their range, so the shift isn't given as a value."]}, "run_times": {"this_property": ["r²SCAN+rVV10 single point with electric field gradients (22 atoms, 112 k-points): 2.4 min on 4 vCPUs (Intel Xeon).", "r²SCAN+rVV10 single point (22 atoms, 112 k-points): 30 s on 16 vCPUs (AMD EPYC).", "Together these used 18 vCPU-minutes."]}}